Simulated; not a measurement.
{"subject": "A step of wet etching: the Si–O bond of Si(OH)F₂–OH, attacked in water by H₂PO₄⁻, with 3 further water molecules", "context": "The molecule can be a dissolved product of etching. The etchant is met in hot phosphoric acid. Clusters and etchants are crossed systematically, so this needn't be a workable etch, and one step's rate isn't a film's etch rate.", "cluster_smiles": "O[Si:1](F)(F)[OH:2]", "etchant_smiles": "[O-:3]P(O)(O)=O", "numbered_atoms": "1 is the centre, 2 leaves it, and 3 or an atom like it attacks. Protons on N, O, S and halogens are free to move, so the names are of the starting forms.", "total_charge": -1, "method": {"search": "A learned potential (OrbMol-v2), with a correction for the solvent that we fitted to DFT, searched at random for the complexes, intermediates and saddles, with protons passing directly or by way of the other molecules. It kept only paths on which the named etchant breaks the named bond, though a water may bind the centre too, and which leave the cluster's other bonds whole. So an attack by another of the molecules, on another bond or on a capping group may be faster. Most of that search ran on a quicker network that we taught to copy the potential, which then refined the lowest. All structures are closed shells, so no path by way of radicals, or of the solid's own electrons and holes, was searched.", "structures_and_vibrations": "B3LYP-D4 in PySCF, in a C-PCM continuum of water with SMD's radii (but at least 2 Å for metals), then converged the lowest candidates, followed each saddle downhill to both its ends by relaxations in short steps, and gave the vibrations, by differences of its forces. Its basis is def2-SVP on H to F, and def2-TZVP on heavier atoms without the main groups' f functions, with diffuse functions on N, chalcogens and halogens. Every structure, vibration and energy here is from DFT or beyond. ", "energies": "Final energies are single points by PySCF, in the def2-TZVPD basis with density fitting, in SMD's continuum of water at 25 °C, with SMD18's radii for Br and I and at least 2 Å for each metal. Elements past Kr have def2's scalar-relativistic core potentials, and there is no other relativity, no spin–orbit coupling and no counterpoise correction. The second continuum is C-PCM, with 1.2 times the van der Waals radii (1.32 Å for H, and at least 2.4 Å for metals) and no surface tensions. The values in a vacuum are on the same structures. There most ions with two or more negative charges don't bind their last electrons, which only the basis holds in. CCSD(T) is a composite estimate of its basis limit in a vacuum, with ωB97M-V's solvation energy added: Hartree–Fock in quadruple zeta, MP2's correlation extrapolated from triple and quadruple zeta (both by PySCF), and Psi4's DLPNO-CCSD(T) less its local MP2 in triple zeta, with its normal cut-offs, but for a tight one on pairs and looser ones on triples. The bases are jun-cc-pV(n+d)Z for H, B to F and Al to Cl, cc-pwCVnZ for the d block, and aug-cc-pwCVnZ less its highest diffuse shell for the heavier p block, with core potentials from Cu on. The d block's outer cores and the heavier p block's d shells are correlated, and other cores are frozen. On 14 small reactions of ours, the local approximation was 0.014 eV (0.6% of their mean size) from canonical CCSD(T) on average, and at most 0.04 eV (3%), and bound every complex a little too weakly.", "charges_and_bond_orders": "Charges, Wiberg's bond orders (both in intrinsic atomic orbitals) and frontier levels are ωB97M-V's in SMD. Atoms are numbered by their lines in that point's own structure, and angles are in degrees.", "free_energies": "A free energy adds to each method's energy the zero-point and thermal terms of a rigid rotor and harmonic oscillator, with Grimme's free-rotor entropy for soft modes, at 1 mol/L. Each state is the lowest arrangement that was found for it, with no symmetry number or entropy of conformers, so values are for one bond. Changes of conformer and of hydrogen bonds, the moves of protons away from an intermediate's centre or within the reactants' and products' complexes, and a metal's uptake of water are all taken to be fast.", "barriers_and_rates": "The barrier is the largest rise in free energy along the path, from the separate reactants, their complex, or any intermediate that is reached before that rise's top. B3LYP-D4, with estimated thermal terms, judges which minima off the path are so reached. But where such a minimum seemed deep enough to raise the barrier, and its way in lay within about 30 kJ/mol of that top, ωB97M-V at 25 °C settles it for all methods. Every method's barrier is along the path that is lowest by ωB97M-V, which needn't be its own lowest. Rates are Eyring's, with no tunnelling or recrossing. The continuum is that of pure water at 25 °C at every temperature, which is a rough stand-in for a hot or concentrated bath, and its own entropy is counted in the energy. Bringing molecules together costs a gas's entropy here, so a barrier from the separate reactants probably grows too fast with temperature, by roughly 15 kJ/mol in 100 K, and these rates give no reliable activation energy."}, "known_errors": "These calculations missed their check against measurements, in every method. On 31 measured rates of molecules in water, ωB97M-V's barriers are 13 kJ/mol (17%) off on average, which is over a hundredfold in rate. It orders 49 of 53 clearly different pairs of molecules' rates rightly, but its differences are about as far off as the measured ones are large. Against 19 etch rates of Si, Ge and their compounds, each taken as one site's barrier, it's 27 kJ/mol (30%) off, and orders only 16 of 21 clear pairs rightly, so it doesn't predict selectivities. Its 22 activation energies are 30 kJ/mol (51%) too low on average. No molecule tested an oxidation, fluoride's attack on Si, or any bond of Si or Ge but Si–O, and nothing tested HfO₂, ZrO₂, a low-k film or any III–V compound but AlN. For Si–O bonds, ωB97M-V's barriers are 13 kJ/mol (19%) too high on average for four methylsiloxanes with H₃O⁺ and OH⁻, but 30 (30%) too low against six etch rates of silica. In our own tests, three new searches in place of the one, with an earlier and less thorough way of following them up, moved 102 barriers by 4 kJ/mol (6%) on average, 13 of them by over 10, and by at most 26. Converging and vibrating the structures again in a triple-zeta basis on every atom moved 21 smaller cases' barriers by 1.2 kJ/mol (1.4%) on average, and by at most 4. The forces leave out the grid's response. Adding it, on a finer grid, moved 34 structures' free energies by 0.3 kJ/mol on average (0.4% of a typical barrier), and by at most 3.", "separate_reactants": {"about": "The zero of every level is the cluster alone at 1 mol/L, and the etchant together with its waters at 1 mol/L, each in the continuum.", "cluster": {"centre": "Si2", "centre's_charge": 2.09, "centre's_neighbours": [{"atoms": "Si2–O3", "group": "OH, which leaves", "length_ang": 1.606, "bond_order": 0.8, "charge": -0.91, "hydrogen_bonds_accepted": 0}, {"atoms": "Si2–O1", "group": "OH", "length_ang": 1.606, "bond_order": 0.8, "charge": -0.91, "hydrogen_bonds_accepted": 0, "angle_from_the_leaving_atom": 106}, {"atoms": "Si2–F4", "group": "F", "length_ang": 1.599, "bond_order": 0.64, "charge": -0.58, "hydrogen_bonds_accepted": 0, "angle_from_the_leaving_atom": 112}, {"atoms": "Si2–F5", "group": "F", "length_ang": 1.599, "bond_order": 0.64, "charge": -0.58, "hydrogen_bonds_accepted": 0, "angle_from_the_leaving_atom": 112}], "highest_filled_eV": -12.436, "lowest_empty_eV": 0.574}, "etchant_with_its_waters": {"molecules": "H₂PO₄⁻ + 3 H₂O", "highest_filled_eV": -10.132}}, "mechanism": "associative: the centre takes a new group, and the bond breaks afterwards", "lowest_path_found": [{"point": "the reactants' complex", "molecules": "SiH₂O₂F₂ + H₂PO₄⁻ + 3 H₂O", "free_energy_at_25_C_kJ_per_mol": {"ωB97M-V": -10.3, "PBE0-D3(BJ)": -18.8, "r²SCAN-D4": -19.4, "LC-ωPBE-D3(BJ)": -12.0, "ωB97M-V in C-PCM": -21.2}, "energy_without_thermal_terms_by_ωB97M-V_kJ_per_mol": -62.0, "centre": "Si2", "centre's_charge": 2.05, "centre's_neighbours": [{"atoms": "Si2–O5", "group": "OH, which leaves", "length_ang": 1.603, "bond_order": 0.82, "charge": -0.95, "hydrogen_bonds_accepted": 0}, {"atoms": "Si2–O1", "group": "OH", "length_ang": 1.601, "bond_order": 0.83, "charge": -0.96, "hydrogen_bonds_accepted": 0, "angle_from_the_leaving_atom": 117}, {"atoms": "Si2–F3", "group": "F", "length_ang": 1.606, "bond_order": 0.62, "charge": -0.59, "hydrogen_bonds_accepted": 0, "angle_from_the_leaving_atom": 110}, {"atoms": "Si2–F4", "group": "F", "length_ang": 1.608, "bond_order": 0.62, "charge": -0.59, "hydrogen_bonds_accepted": 0, "angle_from_the_leaving_atom": 109}]}, {"point": "saddle 1", "what": "Between the two ends of its descents, Si2–O8 forms.", "unstable_mode_per_cm": "123i", "that_mode_mostly_changes": ["Si2–O8"], "free_energy_at_25_C_kJ_per_mol": {"ωB97M-V": 6.7, "PBE0-D3(BJ)": 7.4, "r²SCAN-D4": 3.1, "LC-ωPBE-D3(BJ)": 8.0, "ωB97M-V in C-PCM": 3.6}, "energy_without_thermal_terms_by_ωB97M-V_kJ_per_mol": -54.9, "centre": "Si2", "centre's_charge": 2.0, "centre's_neighbours": [{"atoms": "Si2–O5", "group": "OH, which leaves", "length_ang": 1.637, "bond_order": 0.75, "charge": -0.91, "hydrogen_bonds_accepted": 0}, {"atoms": "Si2–O1", "group": "OH", "length_ang": 1.623, "bond_order": 0.79, "charge": -0.93, "hydrogen_bonds_accepted": 0, "angle_from_the_leaving_atom": 123}, {"atoms": "Si2–F3", "group": "F", "length_ang": 1.638, "bond_order": 0.57, "charge": -0.62, "hydrogen_bonds_accepted": 0, "angle_from_the_leaving_atom": 97}, {"atoms": "Si2–F4", "group": "F", "length_ang": 1.615, "bond_order": 0.61, "charge": -0.59, "hydrogen_bonds_accepted": 0, "angle_from_the_leaving_atom": 116}, {"atoms": "Si2–O8", "group": "O(P)", "length_ang": 2.284, "bond_order": 0.22, "charge": -1.02, "hydrogen_bonds_accepted": 1, "angle_from_the_leaving_atom": 82}]}, {"point": "intermediate 1", "what": "an adduct", "molecules": "SiH₄PO₆F₂⁻ + 3 H₂O", "free_energy_at_25_C_kJ_per_mol": {"ωB97M-V": -6.1, "PBE0-D3(BJ)": -7.5, "r²SCAN-D4": -10.7, "LC-ωPBE-D3(BJ)": -9.2, "ωB97M-V in C-PCM": -15.3}, "energy_without_thermal_terms_by_ωB97M-V_kJ_per_mol": -68.0, "centre": "Si2", "centre's_charge": 1.96, "centre's_neighbours": [{"atoms": "Si2–O5", "group": "OH, which leaves", "length_ang": 1.679, "bond_order": 0.67, "charge": -0.88, "hydrogen_bonds_accepted": 1}, {"atoms": "Si2–O1", "group": "OH", "length_ang": 1.656, "bond_order": 0.74, "charge": -0.93, "hydrogen_bonds_accepted": 0, "angle_from_the_leaving_atom": 124}, {"atoms": "Si2–F3", "group": "F", "length_ang": 1.642, "bond_order": 0.58, "charge": -0.61, "hydrogen_bonds_accepted": 0, "angle_from_the_leaving_atom": 118}, {"atoms": "Si2–F4", "group": "F", "length_ang": 1.704, "bond_order": 0.51, "charge": -0.65, "hydrogen_bonds_accepted": 0, "angle_from_the_leaving_atom": 91}, {"atoms": "Si2–O8", "group": "O(P)", "length_ang": 1.806, "bond_order": 0.48, "charge": -0.99, "hydrogen_bonds_accepted": 0, "angle_from_the_leaving_atom": 87}]}, {"point": "saddle 2", "what": "Between the two ends of its descents, H21 moves from O12 to O5.", "unstable_mode_per_cm": "555i", "that_mode_mostly_changes": ["O12–H21", "O5–H21"], "free_energy_at_25_C_kJ_per_mol": {"ωB97M-V": 20.5, "PBE0-D3(BJ)": 17.6, "r²SCAN-D4": 10.3, "LC-ωPBE-D3(BJ)": 16.4, "ωB97M-V in C-PCM": 18.5}, "energy_without_thermal_terms_by_ωB97M-V_kJ_per_mol": -38.4, "centre": "Si2", "centre's_charge": 1.97, "centre's_neighbours": [{"atoms": "Si2–O5", "group": "OH₂, which leaves", "length_ang": 1.812, "bond_order": 0.47, "charge": -0.78, "hydrogen_bonds_accepted": 0}, {"atoms": "Si2–O1", "group": "OH", "length_ang": 1.656, "bond_order": 0.74, "charge": -0.92, "hydrogen_bonds_accepted": 0, "angle_from_the_leaving_atom": 88}, {"atoms": "Si2–F3", "group": "F", "length_ang": 1.711, "bond_order": 0.51, "charge": -0.63, "hydrogen_bonds_accepted": 1, "angle_from_the_leaving_atom": 177}, {"atoms": "Si2–F4", "group": "F", "length_ang": 1.633, "bond_order": 0.59, "charge": -0.6, "hydrogen_bonds_accepted": 0, "angle_from_the_leaving_atom": 87}, {"atoms": "Si2–O6", "group": "O(P)", "length_ang": 1.669, "bond_order": 0.64, "charge": -1.0, "hydrogen_bonds_accepted": 0, "angle_from_the_leaving_atom": 90}], "other_changing_bonds": [{"atoms": "O5–H21", "length_ang": 1.194, "bond_order": 0.43}, {"atoms": "O12–H21", "length_ang": 1.226, "bond_order": 0.41}]}, {"point": "intermediate 2", "what": "an adduct", "molecules": "SiH₄PO₆F₂⁻ + 3 H₂O", "free_energy_at_25_C_kJ_per_mol": {"ωB97M-V": 18.3, "PBE0-D3(BJ)": 18.8, "r²SCAN-D4": 13.3, "LC-ωPBE-D3(BJ)": 16.6, "ωB97M-V in C-PCM": 15.8}, "energy_without_thermal_terms_by_ωB97M-V_kJ_per_mol": -48.8, "centre": "Si2", "centre's_charge": 1.98, "centre's_neighbours": [{"atoms": "Si2–O5", "group": "OH₂, which leaves", "length_ang": 1.865, "bond_order": 0.43, "charge": -0.72, "hydrogen_bonds_accepted": 0}, {"atoms": "Si2–O1", "group": "OH", "length_ang": 1.65, "bond_order": 0.74, "charge": -0.91, "hydrogen_bonds_accepted": 0, "angle_from_the_leaving_atom": 86}, {"atoms": "Si2–F3", "group": "F", "length_ang": 1.626, "bond_order": 0.6, "charge": -0.6, "hydrogen_bonds_accepted": 0, "angle_from_the_leaving_atom": 87}, {"atoms": "Si2–F4", "group": "F", "length_ang": 1.705, "bond_order": 0.51, "charge": -0.61, "hydrogen_bonds_accepted": 1, "angle_from_the_leaving_atom": 176}, {"atoms": "Si2–O6", "group": "O(P)", "length_ang": 1.652, "bond_order": 0.66, "charge": -1.0, "hydrogen_bonds_accepted": 0, "angle_from_the_leaving_atom": 92}]}, {"point": "saddle 3", "what": "Between the two ends of its descents, Si2–O5 breaks.", "unstable_mode_per_cm": "156i", "that_mode_mostly_changes": ["Si2–O5"], "free_energy_at_25_C_kJ_per_mol": {"ωB97M-V": 26.7, "PBE0-D3(BJ)": 27.6, "r²SCAN-D4": 22.7, "LC-ωPBE-D3(BJ)": 29.4, "ωB97M-V in C-PCM": 22.3}, "energy_without_thermal_terms_by_ωB97M-V_kJ_per_mol": -42.2, "centre": "Si2", "centre's_charge": 2.01, "centre's_neighbours": [{"atoms": "Si2–O5", "group": "OH₂, which leaves", "length_ang": 2.269, "bond_order": 0.22, "charge": -0.74, "hydrogen_bonds_accepted": 0}, {"atoms": "Si2–O1", "group": "OH", "length_ang": 1.616, "bond_order": 0.8, "charge": -0.91, "hydrogen_bonds_accepted": 1, "angle_from_the_leaving_atom": 84}, {"atoms": "Si2–F3", "group": "F", "length_ang": 1.636, "bond_order": 0.58, "charge": -0.61, "hydrogen_bonds_accepted": 0, "angle_from_the_leaving_atom": 175}, {"atoms": "Si2–F4", "group": "F", "length_ang": 1.61, "bond_order": 0.62, "charge": -0.58, "hydrogen_bonds_accepted": 0, "angle_from_the_leaving_atom": 79}, {"atoms": "Si2–O8", "group": "O(P)", "length_ang": 1.635, "bond_order": 0.7, "charge": -0.99, "hydrogen_bonds_accepted": 0, "angle_from_the_leaving_atom": 85}]}, {"point": "the products' complex", "molecules": "SiH₂PO₅F₂⁻ + 4 H₂O", "free_energy_at_25_C_kJ_per_mol": {"ωB97M-V": 7.7, "PBE0-D3(BJ)": 0.8, "r²SCAN-D4": -0.4, "LC-ωPBE-D3(BJ)": 6.6, "ωB97M-V in C-PCM": 2.0}, "energy_without_thermal_terms_by_ωB97M-V_kJ_per_mol": -51.0, "centre": "Si2", "centre's_charge": 2.06, "centre's_neighbours": [{"atoms": "Si2–O5", "group": "OH₂, which leaves", "length_ang": 3.639, "bond_order": 0, "charge": -0.77, "hydrogen_bonds_accepted": 1}, {"atoms": "Si2–O1", "group": "OH", "length_ang": 1.59, "bond_order": 0.86, "charge": -0.95, "hydrogen_bonds_accepted": 0}, {"atoms": "Si2–F3", "group": "F", "length_ang": 1.6, "bond_order": 0.64, "charge": -0.58, "hydrogen_bonds_accepted": 0}, {"atoms": "Si2–F4", "group": "F", "length_ang": 1.6, "bond_order": 0.63, "charge": -0.58, "hydrogen_bonds_accepted": 0}, {"atoms": "Si2–O6", "group": "O(P)", "length_ang": 1.613, "bond_order": 0.73, "charge": -1.0, "hydrogen_bonds_accepted": 0}]}], "barrier": {"at_25_C_kJ_per_mol": {"ωB97M-V": 37.0, "PBE0-D3(BJ)": 46.5, "r²SCAN-D4": 42.1, "LC-ωPBE-D3(BJ)": 41.4, "ωB97M-V in C-PCM": 43.5}, "range_over_the_methods_kJ_per_mol": 9.5, "that_range_as_percent_of_ωB97M-V's_barrier": 26, "by_ωB97M-V_it_runs": "from the reactants' complex to saddle 3", "its_parts_by_ωB97M-V_kJ_per_mol": {"energy_in_a_vacuum": 31.6, "the_continuum": -11.7, "zero_point_energy": 8.9, "thermal_enthalpy": -3.6, "minus_T_times_entropy": 11.9}, "the_same_rise_by_the_structures'_B3LYP-D4_kJ_per_mol": 40.3}, "rates": [{"celsius": 25, "barrier_by_ωB97M-V_kJ_per_mol": 37.0, "log10_of_the_rate_per_second_with_1_mol_per_L_of_etchant": {"ωB97M-V": 6.3, "PBE0-D3(BJ)": 4.6, "r²SCAN-D4": 5.4, "LC-ωPBE-D3(BJ)": 5.5, "ωB97M-V in C-PCM": 5.2}, "log10_of_the_dilute_rate_constant_from_the_separate_reactants_by_ωB97M-V_L_per_mol_s": 8.1}, {"celsius": 80, "barrier_by_ωB97M-V_kJ_per_mol": 38.5, "log10_of_the_rate_per_second_with_1_mol_per_L_of_etchant": {"ωB97M-V": 7.2, "PBE0-D3(BJ)": 5.8, "r²SCAN-D4": 6.4, "LC-ωPBE-D3(BJ)": 6.5, "ωB97M-V in C-PCM": 6.2}}, {"celsius": 160, "barrier_by_ωB97M-V_kJ_per_mol": 53.2, "log10_of_the_rate_per_second_with_1_mol_per_L_of_etchant": {"ωB97M-V": 6.5, "PBE0-D3(BJ)": 6.4, "r²SCAN-D4": 7.0, "LC-ωPBE-D3(BJ)": 6.2, "ωB97M-V in C-PCM": 7.1}}], "net_reaction": {"about": "That bond's reaction with the neutral reagent, between separate molecules in the continuum with no explicit water, each at 1 mol/L but for water, which is pure. Against eight measured equilibria, ωB97M-V's net reactions are 28 kJ/mol (109%) too favourable for the four in which HF replaces a borate's OH, and 6 (47%) off on average for the rest.", "smiles": "O=P(O)(O)O + O[Si](O)(F)F >> O + O=P(O)(O)O[Si](O)(F)F", "free_energy_at_25_C_kJ_per_mol": {"ωB97M-V": 21.8, "PBE0-D3(BJ)": 21.1, "r²SCAN-D4": 22.2, "LC-ωPBE-D3(BJ)": 19.9, "CCSD(T)": 19.3, "ωB97M-V in C-PCM": 22.7}, "energy_without_thermal_terms_by_ωB97M-V_kJ_per_mol": 3.2}, "other_saddles_or_held_points": {"about": "These are the structures' own B3LYP-D4 energies, with no thermal terms, above the reactants' complex. None is on the paths above.", "list": [{"between": ["intermediate 1", "an adduct"], "is_a_saddle": true, "energy_kJ_per_mol": 37.6, "changing_bonds_ang": ["O–H 1.43", "O–H 1.33", "O–H 1.07", "O–H 1.11"]}]}, "starts_in_the_search": 10416, "series": ["Si–OH, with OH or F on the centre, in which what changes is the number of F groups on the centre", "Si(OH)F₂–OH with each etchant"], "structures_ang": {"the separate cluster": ["O 0.055 1.149 -0.983", "Si -0.096 0.006 0.135", "O 0.892 -1.186 -0.295", "F 0.244 0.556 1.598", "F -1.608 -0.497 0.266", "H -0.466 1.967 -0.954", "H 0.980 -1.995 0.233"], "the reactants' complex": ["O 0.624 3.190 -2.112", "Si 1.906 2.333 -2.540", "F 3.210 3.260 -2.391", "F 1.883 2.045 -4.122", "O 2.134 0.947 -1.768", "O -1.475 1.041 1.546", "P -0.974 0.810 0.054", "O 0.455 0.295 0.072", "O -1.933 -0.295 -0.573", "O -1.214 2.089 -0.698", "O -1.447 -2.798 0.146", "O 0.812 -1.980 1.442", "O -0.975 -0.935 3.228", "H -0.113 2.764 -1.552", "H 1.482 0.669 -1.040", "H 0.834 -1.135 0.919", "H -1.747 -1.247 -0.302", "H -0.570 -2.708 0.588", "H -1.289 -3.359 -0.629", "H 1.725 -2.292 1.525", "H -0.290 -1.433 2.719", "H -1.728 -1.541 3.301", "H -1.310 0.280 2.186"], "saddle 1": ["O 0.638 2.736 -1.904", "Si 1.594 1.431 -1.781", "F 2.623 1.791 -3.004", "F 2.697 1.455 -0.602", "O 1.166 -0.055 -2.318", "O -1.431 1.223 1.814", "P -1.154 1.200 0.252", "O 0.300 0.813 -0.005", "O -2.100 0.073 -0.349", "O -1.543 2.530 -0.319", "O -1.043 -2.335 -0.504", "O 1.051 -1.525 1.061", "O -0.743 -0.997 3.057", "H -0.179 2.789 -1.343", "H 0.557 -0.536 -1.736", "H 0.929 -0.618 0.675", "H -1.692 -0.848 -0.417", "H -0.199 -2.234 -0.004", "H -0.783 -2.570 -1.408", "H 2.002 -1.705 1.074", "H -0.041 -1.323 2.443", "H -1.447 -1.663 3.015", "H -1.203 0.369 2.303"], "intermediate 1": ["O 1.680 0.530 -1.299", "Si 1.860 0.456 0.345", "F 1.418 1.757 1.242", "F 3.433 1.097 0.210", "O 2.450 -0.890 1.157", "O -2.309 -0.355 0.498", "P -0.960 -0.820 -0.167", "O 0.203 -0.203 0.631", "O -0.970 -2.368 0.082", "O -0.889 -0.478 -1.629", "O 1.097 -3.206 1.358", "O -1.536 2.102 -2.287", "O -2.843 2.156 0.093", "H 0.818 0.210 -1.640", "H -2.529 0.631 0.372", "H 3.415 -0.905 1.244", "H -0.171 -2.736 0.610", "H 1.645 -2.377 1.348", "H 0.905 -3.378 2.293", "H -0.707 2.603 -2.308", "H -1.264 1.166 -2.120", "H -2.383 2.721 0.733", "H -2.363 2.287 -0.767"], "saddle 2": ["O 0.008 -1.325 -3.058", "Si 0.325 -0.242 -1.847", "F -0.369 1.053 -2.724", "F 1.725 0.592 -1.740", "O 1.152 -1.580 -0.946", "O -0.737 -0.046 -0.574", "P -1.473 1.185 0.122", "O -0.459 2.251 0.430", "O -2.508 1.715 -0.996", "O -2.301 0.645 1.248", "O -1.054 -1.449 2.445", "O 1.399 -1.202 1.431", "O 1.799 1.415 1.626", "H -0.480 -0.957 -3.810", "H 0.762 -2.457 -1.085", "H 2.544 1.710 1.081", "H -2.057 1.885 -1.844", "H -1.089 -1.324 3.405", "H -1.554 -0.681 2.060", "H 0.494 -1.317 1.848", "H 1.278 -1.414 0.229", "H 0.985 1.768 1.173", "H 1.610 -0.224 1.526"], "intermediate 2": ["O 2.261 -0.580 0.480", "Si 1.173 -0.572 -0.760", "F 1.614 -0.490 -2.322", "F 1.115 -2.274 -0.838", "O 1.354 1.284 -0.724", "O -0.464 -0.472 -0.560", "P -1.591 0.090 0.424", "O -2.337 1.192 -0.273", "O -2.570 -1.165 0.546", "O -0.968 0.410 1.756", "O 0.981 2.238 1.677", "O -1.076 -3.379 0.575", "O -0.628 2.516 -1.895", "H 2.481 -1.461 0.819", "H 1.675 2.008 2.314", "H -1.346 2.072 -1.366", "H 0.241 1.590 1.841", "H -0.748 -3.637 1.451", "H 0.651 1.781 -1.262", "H -2.071 -2.029 0.638", "H -0.285 -3.070 0.090", "H -0.784 2.257 -2.816", "H 1.321 1.691 0.205"], "saddle 3": ["O 1.152 1.232 0.884", "Si 0.796 0.105 1.984", "F 0.389 1.107 3.212", "F 1.968 -0.663 2.776", "O 1.515 -1.347 0.396", "O -2.637 0.037 0.622", "P -1.713 -1.241 0.835", "O -0.604 -0.734 1.894", "O -2.524 -2.305 1.486", "O -0.978 -1.579 -0.446", "O -1.310 2.056 -0.479", "O 1.983 0.997 -1.619", "O -0.510 0.215 -2.380", "H 1.527 1.028 -0.022", "H -2.176 0.830 0.206", "H 1.818 -2.176 0.798", "H -0.483 2.040 0.040", "H 0.681 -1.579 -0.096", "H -1.071 1.572 -1.302", "H 2.633 0.296 -1.782", "H 1.145 0.672 -2.031", "H -0.860 -0.054 -3.242", "H -0.739 -0.508 -1.735"], "the products' complex": ["O 0.957 1.710 1.968", "Si 1.500 0.277 2.393", "F 3.100 0.310 2.394", "F 1.123 -0.064 3.910", "O -1.093 1.958 0.471", "O 0.977 -0.975 1.522", "P 1.075 -1.595 0.020", "O -0.349 -1.821 -0.417", "O 1.752 -0.422 -0.815", "O 2.007 -2.754 0.062", "O 0.072 1.298 -1.937", "O -2.325 -0.452 0.849", "O -1.453 -0.790 -2.661", "H 0.121 1.823 1.377", "H -0.724 1.838 -0.435", "H -1.050 -1.260 -1.887", "H 1.133 0.262 -1.212", "H 0.410 1.882 -2.633", "H -0.525 0.637 -2.379", "H -1.612 -1.000 0.433", "H -1.613 1.129 0.633", "H -1.161 -1.285 -3.441", "H -2.322 -0.705 1.785"]}, "run_times": ["search by a learned potential (OrbMol-v2) plus a model of solvation, 3 runs (12 to 23 atoms): 117 to 996 s each on 16 vCPUs (AMD EPYC).", "convergence of saddles, with the descents to their ends, by B3LYP-D4 in C-PCM water, in PySCF, 4 runs (23 atoms): 609 to 749 s each on 8 vCPUs (AMD EPYC).", "relaxation of the lowest candidates by B3LYP-D4 in C-PCM water, in PySCF, 5 runs (23 atoms): 75 to 799 s each on 8 vCPUs (AMD EPYC, Intel Xeon).", "vibrations by B3LYP-D4 in C-PCM water, in PySCF, 9 runs (12 to 23 atoms): 139 to 908 s each on 16 vCPUs (AMD EPYC, Intel Xeon).", "search by a learned potential (OrbMol-v2) plus a model of solvation, 3 runs (3 to 8 atoms): 10 to 161 s each on 4 vCPUs (AMD EPYC).", "relaxation of the lowest candidates by B3LYP-D4 in C-PCM water, in PySCF, 5 runs (3 to 16 atoms): 17 to 233 s each on 4 vCPUs (AMD EPYC).", "vibrations by B3LYP-D4 in C-PCM water, in PySCF, 3 runs (3 to 8 atoms): 7 to 79 s each on 4 vCPUs (AMD EPYC).", "def2-TZVPD single points in PySCF, in four functionals in SMD water, and in ωB97M-V also in C-PCM and a vacuum, 12 runs (3 to 23 atoms): 18 to 1,254 s each on 4 vCPUs (AMD EPYC, Intel Xeon)."]}